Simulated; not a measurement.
{"formula": "MnInO3", "space_group": "P6_3cm", "property": "magnetic ground state among collinear orders", "method": {"name": "r²SCAN+U (U = 1.7 eV on Mn)", "program": "dft", "known_error": "On oxides and halides with a U in our tests, it told rightly whether a magnet has a net moment or is an antiferromagnet in 158 of 184, missed measured ordered moments by 0.3 μB on average, and gave an order to 10 of 11 that really have none. Its competing phases and elements may have used one too. Put on one zero, their energies agreed within 0.13 meV per atom in nine of ten, but about one magnetic run in fifty ended in another state."}, "notes": ["The moments are spins alone, and a site's is that within a sphere whose radius is about 0.4 of its atom's shortest bond.", "A label such as O3 counts that element's sites, in the structure's order.", "In our tests on oxides, the gap in r²SCAN with a U missed measured ones by 0.5 eV on average, and was about as often too wide as too narrow."], "caution": "Some of these results are doubtful; see the notes after them.", "values": {"magnetic_order": "ferrimagnetic", "kind_of_order_is_decided_in_this_method": true, "net_moment_μB_per_formula_unit": 1.33, "magnetisation_T": 0.27, "site_moments_μB": {"Mn": [3.27, -3.21], "O3": [0.03, -0.03]}, "list_of_orders": [{"order": "the ground state's order (spins opposed in 2/3 of the Mn–Mn pairs at 3.41 Å, none at 5.93 Å, 4/9 at 6.08 Å, 2/3 at 6.96 Å and 1/3 at 6.98 Å)", "energy_meV_per_magnetic_atom": -36}, {"order": "spins opposed in 2/3 of the Mn–Mn pairs at 3.41 Å, none at 5.93 Å, 4/9 at 6.08 Å, none at 6.96 Å and 2/3 at 6.98 Å", "energy_meV_per_magnetic_atom": -36}, {"order": "spins opposed in 2/3 of the Mn–Mn pairs at 3.41 Å, none at 5.93 Å, 5/9 at 6.08 Å, all at 6.96 Å and 1/3 at 6.98 Å", "energy_meV_per_magnetic_atom": -35}, {"order": "spins opposed in 2/3 of the Mn–Mn pairs at 3.41 Å, none at 5.93 Å, 5/9 at 6.08 Å, 1/3 at 6.96 Å and 2/3 at 6.98 Å", "energy_meV_per_magnetic_atom": -35}, {"order": "parallel spins", "energy_meV_per_magnetic_atom": 0}]}, "structure": {"cell": {"a": 5.912, "c": 11.477}, "sites": [["Mn", "6c", 0.3347, 0, 0], ["In", "2a", 0, 0, 0.228], ["In", "4b", "1/3", "2/3", 0.2634], ["O", "2a", 0, 0, 0.026], ["O", "4b", "1/3", "2/3", 0.4831], ["O", "6c", 0.3097, 0, 0.8348], ["O", "6c", 0.3591, 0, 0.1646]], "relaxed_in": "r²SCAN+U (U = 1.7 eV on Mn)", "starting_structure": "a calculated one from the Materials Project"}, "measured": ["The measured magnetic order is antiferromagnetic, with a magnetic cell doubled along c, at 1.5 K, by neutron diffraction, on a powder (Fabrèges et al., arXiv:1105.3640, 2011).", "The measured ordered moment of its Mn atoms is 3.25 μB, at 1.5 K, by neutron diffraction, on a powder (Fabrèges et al., arXiv:1105.3640, 2011).", "A real order can be non-collinear, or repeat over a longer distance than any of the few arrangements that are calculated.", "An ordered moment that is measured by neutrons includes the orbital part, and in an antiferromagnet is lowered by zero-point fluctuations of the spins, while a calculated one is the spin within a sphere."], "ground_state": {"method": "r²SCAN+U", "program": "dft", "energy_above_hull_meV_per_atom": 0}, "notes_on_the_results": {"notes": ["By their coarse meshes of k-points, the list's energies can be several meV off.", "The crystal's relaxation began in space group P-3c1 with 30 atoms in the primitive cell, and didn't keep that symmetry.", "Spins are opposed in 2/3 of the Mn–Mn pairs at 3.41 Å and in 2/3 at 3.43 Å.", "This is the lowest state found from 13 collinear starts. The list's distances and energies, per Mn, are from rougher runs with fewer k-points, on the structure relaxed from parallel spins. With the two compared states relaxed and with the full k-points, this state lies 40 meV per Mn below parallel spins. The list leaves out further states, from −33 up. In the list, the state at 0 is a metal.", "The electrons with a U may settle in several states, and this is the lowest that a search found in this cell."]}}